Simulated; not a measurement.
{"formula": "YScAl", "space_group": "P-62m", "property": "plasma frequency and Fermi velocity", "method": {"name": "r²SCAN", "program": "The DFT code and BoltzTraP2 26.3.1", "known_error": "In our tests on 28 metals, its plasma frequencies missed the measured ones by 13% in the median and were mostly too high, most of all in the magnets Fe and FeSn, at 1.7 and 2.6 times the measured."}, "notes": ["BoltzTraP2 interpolated the bands from 90 irreducible k-points. The sums over the Fermi surface are at 300 K, without spin–orbit coupling. The plasma frequency is Drude's, unscreened. All electrons are taken to have one mean free path λ, which isn't calculated. Correlations that make electrons heavier are left out.", "These are the figures of the magnetic order that is given, and can change much with that order.", "The remaining notes are on the crystal's structure and ground state.", "r²SCAN can give a metal moments that are too large, or that the real one lacks, and can choose the wrong order."], "caution": "Some of these results are doubtful; see the notes after them.", "structure": {"cell": {"a": 8.162, "c": 3.899}, "sites": [["Y", "3f", 0.3987, 0, 0], ["Sc", "3g", 0.7396, 0, 0.5], ["Al", "1a", 0, 0, 0], ["Al", "2d", "1/3", "2/3", 0.5]], "relaxed_in": "r²SCAN", "starting_structure": "a calculated one from the Alexandria database"}, "values": {"plasma_frequency_eV": 2.77, "rms_fermi_velocity_1e5_m_per_s": 3.15, "resistivity_times_mean_free_path_1e-16_ohm_m2": 22.4, "lowest_plasma_frequency_eV": 1.01, "highest_plasma_frequency_eV": 4.58, "resistivity_times_mean_free_path_along_best_axis_1e-16_ohm_m2": 8.57, "resistivity_times_mean_free_path_along_worst_axis_1e-16_ohm_m2": 117, "spin_polarisation_of_current_percent": 41}, "ground_state": {"method": "r²SCAN", "program": "dft", "energy_above_hull_meV_per_atom": 21, "magnetic_order": "ferromagnetic"}, "notes_on_the_results": {"notes": ["The plasma frequency is 1.01 eV in the ab plane and 4.58 along c, with a root mean square of 2.77.", "The resistivity times λ is 117 × 10⁻¹⁶ Ω m² in the ab plane and 8.57 along c, with a harmonic mean of 22.4.", "The mean plasma frequency is 2.33 eV for the majority spin and 1.50 eV for the minority spin, which add in squares. In these sums the two spins have 0.52 and 0.22 states per eV and atom, with root-mean-square velocities of 3.16 and 3.12 × 10⁵ m/s. With one relaxation time, the current's spin polarisation is 41%, in favour of the majority spin.", "Its free electrons move almost only along one direction. Such a metal often opens a gap by a Peierls distortion, which needs a larger cell or less symmetry than the relaxation allows."]}, "run_times": {"this_property": ["r²SCAN single point with band energies, 3 runs (9 atoms, 468 k-points, spin-polarised): from 13 s (bands at 90 k-points) to 46 s (bands at 320 k-points) on 16 vCPUs, summing to 84 s.", "BoltzTraP2, band interpolation and Boltzmann transport, 2 runs (9 atoms, 16 bands): 5 s (49 irreducible k-points) and 5 s (90 irreducible k-points) on 4 vCPUs (Intel Xeon).", "Together these used 23 vCPU-minutes."]}}